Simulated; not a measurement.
{"formula": "CoRhIr2", "space_group": "I-4m2", "property": "Mössbauer parameters", "of": {"nucleus": "193Ir"}, "method": {"name": "r²SCAN", "program": "dft", "known_error": "These runs use the DFT code's usual PAW data, as the ground state did."}, "notes": ["The hyperfine field rests on the calculated magnetic order, leaves out its orbital and dipolar parts, which can be as large, and isn't given as a value. It has hardly been tested at this nucleus, and may be several times off.", "Spin–orbit coupling is left out, which can move the gradients at and beside Ir. In our tests it moved some heavy elements' by next to nothing, and Bi's in Bi₂Se₃ by over half.", "The gradients are those of the magnetic state, whose order, uneven filling of the orbitals or slight distortion can give a site a gradient or an asymmetry that the structure's symmetry forbids.", "A range runs over a site's atoms, which the magnetic state makes differ.", "The remaining notes are on the crystal's structure and ground state.", "r²SCAN puts the magnetic metals Cr, Fe and Co too low in energy beside many of their compounds, so one that has been made can seem unstable, most of all where that element is among its competing phases.", "r²SCAN can give a metal moments that are too large, or that the real one lacks, and can choose the wrong order."], "caution": "The crystal's structure or ground state is in some doubt; see the notes after the results.", "values": {"sites": {"Ir1": {"isomer_shift_mm_per_s": {"from": 0.47, "to": 0.53}, "quadrupole_splitting_mm_per_s": {"from": -0.75, "to": -0.71}, "Vzz_1e21_V_per_m2": {"from": -4.84, "to": -4.62}, "asymmetry": {"from": 0.01, "to": 0.12}, "contact_hyperfine_field_T": null}, "Ir2": {"isomer_shift_mm_per_s": 0.57, "quadrupole_splitting_mm_per_s": {"from": 0.18, "to": 0.29}, "Vzz_1e21_V_per_m2": {"from": 1.13, "to": 1.82}, "asymmetry": {"from": 0.19, "to": 0.51}, "contact_hyperfine_field_T": null}}, "mean_isomer_shift_mm_per_s": 0.54}, "structure": {"cell": {"a": 3.782, "c": 7.491}, "sites": [["Co", "2a", 0, 0, 0], ["Rh", "2c", 0, 0.5, 0.25], ["Ir", "2b", 0, 0, 0.5], ["Ir", "2d", 0, 0.5, 0.75]], "relaxed_in": "r²SCAN", "starting_structure": "a calculated one from the Alexandria database"}, "ground_state": {"method": "r²SCAN", "program": "dft", "energy_above_hull_meV_per_atom": 22, "magnetic_order": "antiferromagnetic", "kind_of_order_is_decided_in_this_method": false}, "notes_on_the_results": {"notes": ["The parameters are for atoms at rest. Velocities are for the γ ray of 73 keV. The splitting has the sign of eQVzz, for the ground level's tabulated quadrupole moment Q of +751 mb (Stone, IAEA, INDC(NDS)-0833, 2021). A site's number counts its element's sites in the structure's order.", "At Ir1 the calculation gives a contact hyperfine field of size 2.2 to 50.9 T.", "At Ir2 the calculation gives a contact hyperfine field of size 11.9 to 24.1 T.", "By Löwdin's projections in the DFT code, Ir1's d orbitals hold 7.91 electrons, and dxy + dx²−y² − (dxz + dyz)/2 − dz² is +0.07, with z along the axis of Vzz; Ir2's d orbitals hold 7.91 electrons, and dxy + dx²−y² − (dxz + dyz)/2 − dz² is +0.02, with z along the axis of Vzz. These counts move charge from anions to cations, so they compare only between sites with like neighbours, and to about 0.03 electron. A positive imbalance makes Vzz more positive, but uneven p orbitals, which aren't counted, often outweigh it.", "The isomer shift is against Ir metal, from the density at the nucleus by a straight line that is fitted to the measured shifts of 7 sites. So few sites make the known error itself unsure, and five of them are complex ions, which we calculated in salts of our own choice.", "The remaining notes are on the crystal's structure and ground state.", "The magnetic order is undecided, since the lowest states are too close to rank with confidence.", "In its magnetic order, a distortion shifts atoms by up to 0.02 Å, which is averaged out in the structure that is given."]}, "run_times": {"this_property": ["r²SCAN single point with electric field gradients (16 atoms, 960 k-points, spin-polarised): 9.7 min on 16 vCPUs (Intel Xeon).", "r²SCAN single point with electric field gradients on a coarser k-mesh as a check (16 atoms, 432 k-points, spin-polarised): 6.1 min on 16 vCPUs (Intel Xeon).", "r²SCAN single point (16 atoms, 1,200 k-points, spin-polarised): 13 min on 16 vCPUs (AMD EPYC).", "Together these used 7.6 vCPU-hours."]}}